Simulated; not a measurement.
{"material": "amorphous SiO₂/largely crystalline HfO₂ with an oxide layer of 50% La and 50% Pr", "family": "dipole layers between amorphous silica and largely crystalline hafnia", "design": {"dopant": "Pr", "codopant": "La", "share": 50}, "added_cations_1e14_per_cm2": {"La": 3.63, "Pr": 3.63}, "method": "Learned potentials made this structure. NEP89 quenched the two films, and PET-MAD relaxed them, and then, with every mass set to 25 u, melted the middle of the stack at 5000 K, held it at 3200 K for 4.5 ps, cooled it to 1400 K in 9 ps and then to 100 K, and relaxed it. r²SCAN in our DFT code at 500 eV (PAW, Γ point, dipole correction) then relaxed it for up to 12 steps, towards 0.12 eV/Å. Atoms tagged 0 stayed where the potentials put them, and those tagged 2 moved as one body. The undoped stacks' and crystalline oxides' values were calculated beforehand in our DFT code, with the same PAW files. A threshold shift is the vacuum step of a blank, which is the same stack with a layer of HfO₂, less this stack's. The learned potential is poor for open 4f shells, so it melted La in place of Pr, and only the DFT relaxation tells the two apart. There Pr is trivalent, with its 4f electrons held in the core, so their levels are left out of the gap.", "check_against_measurements": "This method missed its check: for six elements, differences between mean shifts were 0.32 V off, where 0.25 was allowed and predicting no change gives 0.44. That supports a large change's direction, and not its size. The other quantities are unchecked. No measured shift was compared for Pr.", "limits": "There is no silicon channel, gate metal or fixed charge, and the layer was put at the interface by hand. The potentials have no explicit long-range electrostatics. PET-MAD's energies favour large dipoles more than r²SCAN's do, so it probably exaggerates differences between layers. The slab's free faces can set its gap. The melt's height is fixed by an assumed volume for each oxide, which the added thickness mostly repeats.", "note": "This is one small glass. Its step scatters from glass to glass by 0.6 to 1.2 V, depending on the layer, so only the mean of many is a prediction. A state's shares are as our DFT code divides it among the atoms, and another division would give other shares.", "caution": "Some of these results are doubtful; see the notes after them.", "zero_of_the_shifts": "The blank only adds HfO₂ to HfO₂, which should shift nothing, yet its vacuum step lies 0.26 ± 0.05 V from that of the stack with no layer, for an unknown cause. So the zero of these shifts is unsure by about that much, and those from the blank were mostly more negative than the measured ones.", "threshold_shift_of_all_cells_V": {"mean": -0.665, "standard_error": 0.074, "cells": 126, "mean_from_the_stack_with_no_layer": -0.4}, "r2SCAN": {"vacuum_step_hafnia_less_silica_eV": -2.513, "slab_gap_eV": 3.484, "highest_filled_state_shares": {"O": 0.94, "Si": 0.01, "Hf": 0.01, "La": 0.02, "Pr": 0.01}, "lowest_empty_state_shares": {"O": 0.39, "Si": 0.0, "Hf": 0.61, "La": 0.0, "Pr": 0.0}, "threshold_shift_V": 1.506, "largest_force_left_eV_per_angstrom": 0.282, "dopants": {"La": {"effective_coordination_number": 5.35, "oxygen_bond_angstrom": 2.416, "share_of_its_oxygens_on_Si": 0.45, "share_of_its_oxygens_on_Hf": 0.59}, "Pr": {"effective_coordination_number": 5.56, "oxygen_bond_angstrom": 2.427, "share_of_its_oxygens_on_Si": 0.53, "share_of_its_oxygens_on_Hf": 0.42}}, "Si_O_Si_bridges": 41, "oxygens_on_one_Si": 14, "O_O_bonds": 0}, "structure_from_the_learned_potentials": {"cell_angstrom": [10.5, 10.5, 29.0], "elements": "O Si O Si O O O O O O Si O Si O O O O Si O Si O O O Si O O Si O O O O Si Si Si O O Si O Si O O O O O O O Si Si Si O Si O Si Si O Si O O O O Si O Si Si O O O O O O Si O O Hf O O Hf Hf Hf Hf O Hf O O Hf O Hf Hf Hf Hf O Hf O O O Hf O O Hf Hf O O O O O O O O O O O Hf Hf O O O O O Hf O Hf Hf O Hf Hf O O O Hf O O O O O O O Hf O O O O O O O La La O O O O O O Pr Pr O O O Pr La O O Pr La O", "tags": "01110011101001001010010001100110000011100011000111010000011110111111101121121222211212222111122112211222212212121121222121121112222112111112121111111111111111111111", "positions_angstrom": [[3.092, 1.121, 7.508], [8.633, 9.151, 10.376], [5.261, 5.984, 9.806], [4.109, 10.275, 16.983], [2.183, 6.984, 5.717], [3.866, 6.94, 7.758], [1.587, 2.254, 9.557], [9.78, 8.569, 9.359], [1.427, 0.176, 14.89], [9.058, 6.115, 8.426], [2.054, 9.183, 10.846], [5.565, 9.463, 7.35], [1.804, 0.98, 8.474], [9.92, 6.264, 10.584], [3.583, 2.873, 5.694], [0.832, 9.074, 6.356], [8.337, 2.033, 12.916], [8.568, 6.41, 6.916], [2.051, 10.125, 9.472], [7.041, 9.083, 7.911], [3.903, 4.361, 7.991], [2.647, 8.187, 13.916], [1.005, 6.893, 8.029], [4.42, 4.039, 6.477], [9.868, 6.897, 6.026], [5.125, 7.47, 13.399], [7.761, 1.068, 11.66], [9.535, 0.22, 5.347], [8.294, 2.97, 7.977], [9.729, 3.235, 10.222], [3.563, 8.8, 11.478], [8.001, 0.454, 5.88], [0.483, 0.132, 6.082], [3.167, 1.306, 5.903], [6.786, 10.088, 5.142], [8.024, 4.979, 6.293], [1.969, 6.027, 11.061], [7.409, 6.019, 11.742], [6.327, 5.173, 10.764], [7.524, 7.674, 7.158], [7.779, 2.079, 5.702], [0.487, 0.898, 7.529], [7.235, 8.988, 9.521], [9.776, 6.252, 13.155], [7.997, 10.326, 7.409], [5.934, 3.531, 6.684], [3.774, 6.914, 6.113], [8.232, 3.161, 9.585], [0.763, 3.064, 10.761], [1.295, 9.908, 12.054], [7.532, 3.424, 6.625], [3.024, 6.272, 12.253], [3.947, 5.738, 8.864], [5.308, 9.598, 5.753], [4.627, 8.132, 5.402], [0.841, 7.464, 6.505], [4.285, 0.281, 5.335], [7.385, 2.054, 10.423], [6.658, 0.099, 12.294], [8.914, 0.136, 10.912], [8.494, 1.25, 14.388], [4.343, 5.45, 5.649], [10.233, 7.002, 9.146], [3.667, 7.721, 12.744], [7.34, 4.487, 9.727], [1.183, 4.608, 11.35], [0.916, 2.35, 12.204], [2.635, 5.582, 9.703], [5.545, 4.278, 11.812], [1.712, 0.873, 5.271], [8.941, 6.606, 11.836], [1.8, 2.893, 15.106], [3.628, 3.142, 21.851], [8.98, 6.587, 19.736], [10.208, 4.978, 19.979], [8.828, 8.389, 23.806], [6.345, 8.352, 18.533], [10.125, 3.137, 23.434], [2.214, 8.39, 22.333], [4.877, 3.138, 23.435], [6.349, 10.138, 22.043], [0.953, 8.356, 18.286], [7.583, 8.3, 20.153], [8.877, 6.637, 21.848], [8.966, 10.0, 19.608], [8.828, 1.391, 23.805], [10.125, 6.637, 23.433], [10.126, 10.137, 23.434], [7.462, 1.388, 22.33], [3.638, 3.393, 15.876], [2.338, 8.462, 20.128], [3.667, 3.221, 19.676], [7.619, 6.568, 18.027], [8.877, 10.137, 21.848], [3.579, 8.391, 23.809], [8.952, 6.247, 16.248], [5.068, 6.764, 17.988], [3.579, 4.894, 23.81], [2.213, 4.891, 22.334], [3.725, 6.63, 19.681], [2.82, 1.35, 20.1], [0.769, 4.888, 23.856], [3.579, 1.391, 23.808], [8.828, 4.89, 23.806], [1.1, 6.64, 22.045], [10.212, 6.605, 18.084], [8.879, 3.138, 21.847], [6.022, 8.387, 23.854], [0.219, 5.149, 16.111], [6.35, 3.137, 22.045], [8.531, 7.861, 15.266], [4.876, 10.137, 23.435], [3.616, 9.991, 19.79], [9.49, 2.126, 15.318], [6.021, 1.388, 23.856], [4.864, 4.992, 19.84], [1.099, 3.138, 22.046], [1.1, 10.14, 22.046], [7.463, 4.888, 22.33], [0.959, 8.201, 16.323], [2.212, 1.389, 22.334], [1.01, 4.869, 18.353], [3.768, 5.269, 15.218], [7.462, 8.388, 22.331], [6.249, 4.809, 18.369], [2.354, 4.91, 20.152], [7.883, 3.57, 18.054], [3.628, 10.139, 21.85], [4.876, 6.637, 23.434], [6.349, 6.638, 22.043], [3.628, 6.641, 21.85], [7.988, 4.974, 15.144], [0.052, 10.267, 18.408], [0.77, 8.388, 23.858], [10.105, 8.291, 19.911], [4.454, 2.776, 14.213], [9.002, 3.295, 19.682], [0.076, 3.028, 18.445], [8.227, 1.392, 20.008], [0.77, 1.387, 23.858], [2.311, 6.654, 18.204], [6.021, 4.887, 23.856], [4.914, 8.368, 19.981], [3.88, 1.293, 16.574], [0.262, 8.774, 14.056], [6.702, 1.66, 17.355], [7.63, 4.925, 20.188], [2.69, 3.633, 17.884], [4.832, 9.235, 16.0], [8.646, 8.238, 11.757], [5.43, 2.691, 19.048], [1.454, 7.598, 10.648], [2.591, 1.218, 13.346], [6.824, 9.156, 14.088], [9.014, 10.271, 14.032], [5.129, 10.282, 18.33], [7.079, 0.974, 15.153], [10.392, 4.029, 14.068], [3.25, 7.278, 15.968], [5.546, 3.905, 16.73], [7.704, 9.802, 18.054], [0.85, 1.38, 16.703], [5.846, 4.745, 13.966], [2.789, 9.67, 17.81]]}, "structure_after_r2SCAN": {"cell_angstrom": [10.5, 10.5, 29.0], "elements": "O Si O Si O O O O O O Si O Si O O O O Si O Si O O O Si O O Si O O O O Si Si Si O O Si O Si O O O O O O O Si Si Si O Si O Si Si O Si O O O O Si O Si Si O O O O O O Si O O Hf O O Hf Hf Hf Hf O Hf O O Hf O Hf Hf Hf Hf O Hf O O O Hf O O Hf Hf O O O O O O O O O O O Hf Hf O O O O O Hf O Hf Hf O Hf Hf O O O Hf O O O O O O O Hf O O O O O O O La La O O O O O O Pr Pr O O O Pr La O O Pr La O", "tags": "01110011101001001010010001100110000011100011000111010000011110111111101121121222211212222111122112211222212212121121222121121112222112111112121111111111111111111111", "positions_angstrom": [[3.092, 1.121, 7.508], [8.547, 9.082, 10.375], [5.313, 6.053, 9.694], [3.578, 10.146, 16.727], [2.183, 6.984, 5.717], [3.866, 6.94, 7.758], [1.559, 2.203, 9.573], [9.702, 8.549, 9.366], [0.756, 0.037, 14.719], [9.058, 6.115, 8.426], [1.872, 9.085, 10.638], [5.565, 9.463, 7.35], [1.804, 0.98, 8.474], [9.84, 6.182, 10.617], [3.583, 2.873, 5.694], [0.832, 9.074, 6.356], [8.065, 1.914, 12.859], [8.568, 6.41, 6.916], [1.996, 10.07, 9.348], [7.041, 9.083, 7.911], [3.903, 4.361, 7.991], [2.673, 8.659, 13.843], [1.005, 6.893, 8.029], [4.42, 4.039, 6.477], [9.868, 6.897, 6.026], [4.83, 7.295, 13.195], [7.548, 0.967, 11.546], [9.535, 0.22, 5.347], [8.294, 2.97, 7.977], [9.626, 3.163, 10.216], [3.359, 8.685, 11.264], [8.001, 0.454, 5.88], [0.483, 0.132, 6.082], [3.167, 1.306, 5.903], [6.786, 10.088, 5.142], [8.024, 4.979, 6.293], [1.753, 5.964, 11.03], [7.258, 5.931, 11.725], [6.245, 5.142, 10.66], [7.524, 7.674, 7.158], [7.779, 2.079, 5.702], [0.487, 0.898, 7.529], [7.161, 8.961, 9.522], [9.551, 6.059, 13.173], [7.997, 10.326, 7.409], [5.934, 3.531, 6.684], [3.774, 6.914, 6.113], [8.152, 3.103, 9.559], [0.652, 2.968, 10.723], [1.042, 9.739, 11.834], [7.532, 3.424, 6.625], [2.43, 6.462, 12.419], [3.947, 5.738, 8.864], [5.308, 9.598, 5.753], [4.627, 8.132, 5.402], [0.841, 7.464, 6.505], [4.285, 0.281, 5.335], [7.267, 1.971, 10.31], [6.392, 0.009, 12.072], [8.796, 0.057, 10.955], [8.023, 1.08, 14.313], [4.343, 5.45, 5.649], [10.25, 6.997, 9.185], [3.397, 7.809, 12.653], [7.309, 4.448, 9.698], [1.1, 4.486, 11.256], [0.642, 2.217, 12.14], [2.765, 5.576, 9.878], [5.34, 4.207, 11.566], [1.712, 0.873, 5.271], [8.789, 6.478, 11.823], [1.253, 2.705, 14.846], [2.817, 3.019, 21.43], [8.191, 6.486, 19.308], [9.429, 4.896, 19.518], [8.018, 8.265, 23.385], [5.584, 8.181, 17.982], [9.315, 3.014, 23.013], [1.403, 8.266, 21.912], [4.067, 3.014, 23.014], [5.538, 10.014, 21.622], [0.216, 8.179, 17.907], [6.794, 8.192, 19.716], [8.067, 6.514, 21.427], [8.204, 9.843, 19.164], [8.018, 1.267, 23.384], [9.314, 6.514, 23.012], [9.316, 10.013, 23.014], [6.652, 1.264, 21.909], [3.06, 3.293, 15.502], [1.558, 8.336, 19.708], [2.916, 3.103, 19.294], [6.875, 6.444, 17.576], [8.067, 10.013, 21.427], [2.769, 8.267, 23.388], [8.326, 6.022, 15.863], [4.327, 6.478, 17.609], [2.768, 4.771, 23.389], [1.402, 4.768, 21.913], [2.98, 6.474, 19.292], [2.018, 1.233, 19.683], [-0.041, 4.765, 23.435], [2.768, 1.268, 23.387], [8.018, 4.766, 23.386], [0.29, 6.516, 21.624], [9.454, 6.54, 17.672], [8.068, 3.015, 21.426], [5.211, 8.264, 23.433], [-0.411, 4.815, 15.972], [5.54, 3.014, 21.624], [7.853, 7.618, 14.929], [4.066, 10.014, 23.014], [2.864, 9.88, 19.4], [8.933, 1.93, 15.334], [5.21, 1.264, 23.436], [4.105, 4.856, 19.549], [0.289, 3.015, 21.626], [0.289, 10.016, 21.625], [6.653, 4.764, 21.909], [0.418, 7.921, 15.941], [1.402, 1.266, 21.913], [0.266, 4.695, 17.923], [3.141, 5.15, 14.894], [6.652, 8.265, 21.91], [5.492, 4.651, 18.045], [1.606, 4.744, 19.772], [7.239, 3.518, 17.676], [2.817, 10.016, 21.429], [4.066, 6.514, 23.013], [5.538, 6.514, 21.622], [2.818, 6.517, 21.429], [7.5, 4.666, 14.766], [-0.669, 10.068, 17.97], [-0.04, 8.265, 23.437], [9.341, 8.156, 19.538], [3.894, 2.693, 13.855], [8.302, 3.167, 19.294], [-0.568, 2.805, 18.228], [7.465, 1.254, 19.53], [-0.04, 1.264, 23.437], [1.579, 6.463, 17.838], [5.21, 4.763, 23.435], [4.132, 8.23, 19.435], [3.366, 1.014, 15.956], [-0.159, 8.723, 13.789], [6.116, 1.555, 17.042], [6.852, 4.82, 19.798], [1.99, 3.414, 17.488], [4.511, 8.932, 16.148], [8.54, 8.126, 11.74], [4.708, 2.684, 18.624], [1.248, 7.499, 10.378], [2.204, 0.949, 13.289], [6.378, 9.049, 13.872], [8.53, 10.098, 13.98], [4.407, 10.44, 18.141], [6.517, 0.836, 14.884], [9.868, 3.682, 13.838], [2.68, 7.118, 15.704], [4.965, 3.768, 16.319], [6.984, 9.64, 17.602], [0.376, 1.274, 16.573], [5.364, 4.641, 13.72], [2.171, 9.551, 17.382]]}, "notes_on_the_results": {"known_limit": "Where our DFT code holds a lanthanide's 4f shell in the core, it uses pslibrary's PAW files with an added f projector. That projector was set by agreement with VASP, so a repeat in VASP isn't wholly independent. "}, "run_times": ["melt and quench of 2 cells with the learned potential PET-MAD, 64 runs (164 atoms): 2,612 to 6,873 s each on 4 vCPUs (AMD EPYC, Intel Xeon).", "r²SCAN relaxation in our DFT code, 126 runs (164 atoms): 172 to 1,145 s each on 16 vCPUs (AMD EPYC, Intel Xeon).", "HSE06 single point in our DFT code, 4 runs (164 atoms): 485 to 807 s each on 16 vCPUs (AMD EPYC, Intel Xeon)."]}